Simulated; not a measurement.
{"formula": "BaNi2Zn", "space_group": "Pmma", "property": "orbital make-up of the electronic states", "method": {"name": "r²SCAN, with Löwdin's projections of the states", "program": "our DFT code", "known_error": "In our tests on 61 crystals, our DFT code and VASP agreed within 0.05 eV on a centre and 1 point on a share nine times in ten, but another choice of orbitals often changes a share by 10 to 60% of itself, and typically moves a centre by 0.1 eV, or by 0.3 for an early metal's d and 0.7 for a metal's p."}, "notes": ["Our DFT code projects the states on free atoms' orbitals, made orthogonal by Löwdin's method, and our own script averages over energy, so counts and shares are approximate.", "A shell's centre is the mean energy of the middle 80% of its filled states, over all its element's atoms, and its marks are the means around their 10% and 90% points. Its count includes its share of the bonds, so a formally empty shell has one too.", "In our tests against measurement (in arXiv:1505.05245 and arXiv:2007.11150), r²SCAN put the d states of Zn and Cd 1.6 to 3.2 eV too high.", "Energies are from the Fermi level, and states are counted down to −12 eV, or −17 for Ba 5p and Zn 3d. A shell may have gaps between its marks, so its centre is a mean and needn't be a level. Weight in a distant band can pull a mark far out, and the centre too.", "Densities of states are of both spins, and are converged to about 5%, except beside narrow peaks and in dips. Those at the Fermi level are averaged over about 0.1 eV, so beside a steep edge they take in its tail.", "The rest of the states lies in shells that aren't named, such as most elements' outer s, or in no orbital, as between the atoms. Most metals' empty p shells aren't projected on, so their neighbours' counts and shares take in part of that weight.", "The empty d shell of Ba is projected on for the shares, and not for the counts.", "The d shell of Ba is wide enough to take in part of the neighbours' states, so its weight at the Fermi level can be too high.", "These states are calculated without spin–orbit coupling, which would split Ba 5p."], "values": {"filled_shells": {"Ba 5p": {"electrons_per_atom": 6.0, "centre_eV": -13.87, "lower_mark_eV": -14.2, "upper_mark_eV": -13.6}, "Ni 3d": {"electrons_per_atom": 9.0, "centre_eV": -1.66, "lower_mark_eV": -3.1, "upper_mark_eV": -0.6}, "Zn 3d": {"electrons_per_atom": 10.0, "centre_eV": -7.37, "lower_mark_eV": -7.5, "upper_mark_eV": -7.3}}, "states_at_the_fermi_level_per_eV_per_atom": 0.61, "mean_states_per_eV_per_atom_in_ranges_from_the_fermi_level": {"−1.5 to 0 eV": 1.53, "−0.3 to 0 eV": 0.58, "0 to 0.3 eV": 0.59, "0 to 1.5 eV": 0.65}, "shares_at_the_fermi_level_percent": {"Ni 3d": 60, "Ba 5d": 20, "the rest": 19}, "states_at_the_fermi_level_per_eV_per_atom_of_its_element": {"Ba 5d": 0.49, "Ni 3d": 0.74, "Zn 3d": 0.005}}, "structure": {"cell": {"a": 5.134, "b": 4.035, "c": 7.819}, "sites": [["Ba", "2e", 0.25, 0, 0.3185], ["Ni", "2b", 0, 0.5, 0], ["Ni", "2e", 0.25, 0, 0.9413], ["Zn", "2f", 0.25, 0.5, 0.7429]], "relaxed_in": "r²SCAN", "starting_structure": "a calculated one, made by putting other elements into a structure from the Materials Project or the Crystallography Open Database and relaxing it with the learned potential PET-OMat"}, "ground_state": {"method": "r²SCAN", "program": "our DFT code", "energy_above_hull_meV_per_atom": 18, "magnetic_order": "none"}, "notes_on_the_results": {"notes": ["Within 1.5 eV of the Fermi level the density of states, per eV and atom and averaged over about 0.1 eV, is highest (2.52) at −0.65 eV. It stays above half of that from −1.13 to −0.48 eV. Within 1.5 eV of the Fermi level it is lowest (0.55) at −0.15 eV.", "The remaining notes are on the crystal's structure and ground state.", "The crystal lies 18 meV per atom above another structure of this formula, one from OQMD in space group R-3m."]}, "run_times": {"this_property": ["Our DFT code, r²SCAN single point with density of states, 2 runs (8 atoms, 315 k-points, 1,872-point k-mesh for the density of states): 25 s each on 16 vCPUs (AMD EPYC).", "Of these, the runs added for the analysis of the shells (methods run: r²SCAN) used 6.7 vCPU-minutes.", "Of these, the runs added for the analysis of the Fermi level (methods run: r²SCAN) used 6.7 vCPU-minutes.", "A calculation may also rest on runs that weren't added for it."]}}